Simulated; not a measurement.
{"formula": "Sr2LaNbO6", "space_group": "P2_1/c", "property": "orbital make-up of the electronic states", "method": {"name": "r²SCAN, with Löwdin's projections of the states", "program": "our DFT code", "known_error": "In our tests on 61 crystals, our DFT code and VASP agreed within 0.05 eV on a centre and 1 point on a share nine times in ten, but another choice of orbitals often changes a share by 10 to 60% of itself, and typically moves a centre by 0.1 eV, or by 0.3 for an early metal's d and 0.7 for a metal's p."}, "notes": ["Our DFT code projects the states on free atoms' orbitals, made orthogonal by Löwdin's method, and our own script averages over energy, so counts and shares are approximate.", "A shell's centre is the mean energy of the middle 80% of its filled states, over all its element's atoms, and its marks are the means around their 10% and 90% points. Its count includes its share of the bonds, so a formally empty shell has one too.", "What a shell has below the lowest energy that is counted, as in the 2s bands of N, O and F, is left out, so its count can be short.", "Energies are from the valence-band top, and states are counted down to −12 eV. A shell may have gaps between its marks, so its centre is a mean and needn't be a level. Weight in a distant band can pull a mark far out, and the centre too.", "The shares of the highest filled and the lowest empty state are means over any states that are degenerate with them. Those within 0.3 eV can differ, since a flatter band nearby can outweigh that state.", "The rest of the states lies in shells that aren't named, such as most elements' outer s, or in no orbital, as between the atoms. Most metals' empty p shells aren't projected on, so their neighbours' counts and shares take in part of that weight.", "The empty d shell of Sr is projected on for the shares, and not for the counts.", "The d shells of Sr and La are wide enough to take in part of the neighbours' states, so their weight in the filled states can be too high.", "The f shell of La is empty in the free atom, so its count is mixed in from other states, and its weight in the filled states depends much on the projection.", "The remaining notes are on the crystal's structure and ground state.", "In a wide-gap oxide of Ti, V, Nb, Ta, Mo or W, the gap in r²SCAN is typically 0 to 15% below the measured edge of absorption, by our tests."], "caution": "The crystal's structure or ground state is in some doubt; see the notes after the results.", "values": {"filled_shells": {"La 5d": {"electrons_per_atom": 1.2, "centre_eV": -2.13, "lower_mark_eV": -3.5, "upper_mark_eV": -0.7}, "La 4f": {"electrons_per_atom": 0.3, "centre_eV": -1.09, "lower_mark_eV": -2.8, "upper_mark_eV": -0.2}, "Nb 4d": {"electrons_per_atom": 2.5, "centre_eV": -3.07, "lower_mark_eV": -3.6, "upper_mark_eV": -2.4}, "O 2p": {"electrons_per_atom": 5.0, "centre_eV": -1.5, "lower_mark_eV": -3.2, "upper_mark_eV": -0.3}}, "shares_within_0.3_eV_of_the_valence_band_top_percent": {"O 2p": 92, "Sr 4d": 2, "La 4f": 1, "La 5d": 1, "the rest": 4}, "shares_within_0.3_eV_of_the_conduction_band_bottom_percent": {"Nb 4d": 62, "La 5d": 19, "O 2p": 10, "Sr 4d": 5, "La 4f": 1, "the rest": 3}, "shares_of_the_highest_filled_state_percent": {"O 2p": 93, "Sr 4d": 2, "La 4f": 2, "the rest": 3}, "shares_of_the_lowest_empty_state_percent": {"Nb 4d": 62, "La 5d": 23, "O 2p": 7, "Sr 4d": 5, "the rest": 3}}, "structure": {"cell": {"a": 5.887, "b": 6.072, "c": 10.249, "beta": 124.71}, "sites": [["Sr", "4e", 0.2609, 0.0475, 0.7475], ["La", "2a", 0, 0, 0], ["Nb", "2d", 0.5, 0, 0.5], ["O", "4e", 0.1738, 0.042, 0.2749], ["O", "4e", 0.2743, 0.6825, 0.0484], ["O", "4e", 0.3832, 0.2281, 0.0606]], "relaxed_in": "r²SCAN", "starting_structure": "a calculated one from the Alexandria database"}, "ground_state": {"method": "r²SCAN", "program": "our DFT code", "energy_above_hull_meV_per_atom": 16, "magnetic_order": "none"}, "notes_on_the_results": {"notes": ["The remaining notes are on the crystal's structure and ground state.", "Learned potentials relaxed some other structures of this formula and put them higher, and DFT didn't calculate them, so one may still be lower."]}, "run_times": {"this_property": ["Our DFT code, r²SCAN single point with density of states, 2 runs (20 atoms, 60 k-points, 630-point k-mesh for the density of states): 35 to 38 s each on 16 vCPUs (AMD EPYC).", "Of these, the runs added for the analysis of the shells (methods run: r²SCAN) used 10 vCPU-minutes.", "Of these, the runs added for the analysis of the band edges (methods run: r²SCAN) used 9.3 vCPU-minutes.", "A calculation may also rest on runs that weren't added for it."]}}